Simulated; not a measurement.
{"property": "binding energies and charge levels of a defect pair", "host": "SiGe, ordered as zinc blende (the real alloy is random)", "formula": "SiGe", "space_group": "F-43m", "defect": "B on a site of Si next to an interstitial F", "symbol": "B_Si–F_i", "method": "The defects' values and the gaps are calculated by DFT, and not measured. The main ones are the hybrid HSE06's, with r²SCAN's beside them where those were obtained. The program is the DFT code, a plane-wave PAW code, at 420 eV, with one mean-value k-point in each supercell. In every functional the cell is held at r²SCAN's lattice, and the host's sites and the distances between them are r²SCAN's. At each charge r²SCAN relaxed many starts in the small cell (sites, bonds made or broken, spins and random moves), and the best of those in the main cell. HSE06 then relaxed the best few at the charges that might be stable, with further starts where a carrier might settle on one atom. In the main cell the lowest states' energies add r²SCAN's change from that k-point to a 2×2×2 mesh. Charged cells have Kumagai and Oba's correction (Phys. Rev. B 89, 195205), by our own code, with the static permittivity. Band edges are the perfect crystal's in the same functional, a hybrid's from a coarse mesh plus r²SCAN's change to a fine one, and they aren't shifted to the measured gap. As a check of the size, r²SCAN's lowest structures were relaxed again in the large cell. There is no spin–orbit coupling, dispersion term or vibrational energy. Each run's spin is collinear and fixed. Open shells with no net spin were tried only on dangling bonds in a covalent crystal, or where some moments had turned over by themselves. Holes on separate anions were mostly tried only with parallel spins, so their net spin is undecided.", "known_error": "Against 60 measured levels of pairs, most of them in Si and none a deep one in an oxide, this method's HSE06 missed by 0.09 eV on average and by at most 0.42, so close levels or spins may be in the wrong order, and 14 of the 60 came out metastable or at or beyond a band's edge. Against 18 measured binding energies HSE06 missed by 0.21 eV on average and by at most 0.74, nearly always binding too strongly. Other functionals' values weren't checked against measurements. Levels in wide-gap oxides and nitrides are probably less sure, since they move with the share of exact exchange. The large cell moved about 95% of r²SCAN's levels and bindings by 0.09 eV or less, though it tends to move a layered host's further. Searching 61 defects again, with three times the random moves, found a lower state in HSE06 for 5 of them, by 0.2 to 0.5 eV, and at 7 of 183 stable charges.", "definitions": "The two parts are nearest neighbours of their kinds of site, and an interstitial lies beside its partner or on an atom beside it. A binding energy is the separate parts' energy less the pair's, so it's positive where they attract. At a fixed charge the parts share it in the cheapest way that their counted states allow, which may leave a hole (h⁺) or an electron (e⁻) to the crystal. At a given Fermi level each has its own stable charge, and electrons come and go at that level. A neutral defect is the lowest of its neutral state and its charged ones with their carriers given to the crystal, at the band's edge or self-trapped. Each charge has the lowest sites, shape and spin that were found for it, so a level may join states on unlike sites. Levels are thermodynamic. Stable charges, structures and unlabelled values are HSE06's. A level at or just beyond an edge is of a localised state, and may lie inside the real gap, above all where HSE06's is too narrow. Another functional's values are for the same charges, from its own valence band, and may lie outside its own gap. They're left out where no such state was obtained in it, or its lowest isn't counted. A state isn't counted if a carrier has over 30% of its weight spread on the far half of the atoms, so shallow, hydrogen-like levels are missing, and such a donor or acceptor shows as charged across the gap. Nor is one in which the host breaks down at an extreme charge, by joining its anions with more holes than the parts bring or by further atoms leaving their sites, though most that have a milder charge's shape do count, as do most pairs with v_O at +2. Such states weren't searched in full. A state's energy is its cell's less the perfect cell's, with its electrons exchanged at the valence band's top and no reservoir for its atoms. Its nearest atoms are in Å from its middle. An atom's moment is the spin in its share of the cell, which can be a neighbour's dangling bond's. A small v is a vacancy.", "notes_with_values_in_HSE06_unless_they_name_another_method": ["Some of these results are doubtful; see the notes after them."], "band_gap_eV": {"HSE06": 1.1, "r2SCAN": 0.77}, "binding_energies": {"at_fixed_charge": [{"reaction": "B_Si(-1) + F_i(+1) → B_Si–F_i(0)", "binding_eV": {"HSE06": 0.51, "r2SCAN": 0.5, "r2SCAN_in_the_large_cell": 0.49}}, {"reaction": "B_Si(-1) + F_i(-1) → B_Si–F_i(-2)", "binding_eV": {"HSE06": -0.52, "r2SCAN": -0.5, "r2SCAN_in_the_large_cell": -0.51}}], "by_fermi_level_in_HSE06": [{"fermi_level": "the valence band's top", "reaction": "B_Si(-1) + F_i(+1) → B_Si–F_i(0)", "binding_eV": {"HSE06": 0.51}}, {"fermi_level": "mid-gap", "reaction": "B_Si(-1) + F_i(-1) → B_Si–F_i(0) + 2 e⁻", "binding_eV": {"HSE06": 0.16}}, {"fermi_level": "the conduction band's bottom", "reaction": "B_Si(-1) + F_i(-1) → B_Si–F_i(-2)", "binding_eV": {"HSE06": -0.52}}], "between_neutral_defects_in_HSE06": {"binding_eV": {"HSE06": 1.26}, "with_their_carriers_in_the_crystal": ["B_Si(-1)", "F_i(-1)"]}}, "stable_charges_in_HSE06": [0, -2], "charge_transition_levels": [{"transition": "(0/-2)", "above_valence_band_eV": {"HSE06": 0.89, "r2SCAN": 0.64, "r2SCAN_in_the_large_cell": 0.65}, "below_conduction_band_in_HSE06_eV": 0.21}], "levels_of_metastable_charges_between": [{"transition": "(-1/-2)", "above_valence_band_eV": {"HSE06": 0.63, "r2SCAN": 0.4}, "below_conduction_band_in_HSE06_eV": 0.46}], "parts_alone": {"B_Si": {"stable_charges_in_HSE06": [-1], "charge_transition_levels": []}, "F_i": {"stable_charges_in_HSE06": [1, -1], "charge_transition_levels": [{"transition": "(+1/-1)", "above_valence_band_eV": {"HSE06": 0.37, "r2SCAN": 0.14, "r2SCAN_in_the_large_cell": 0.15}, "below_conduction_band_in_HSE06_eV": 0.72}], "levels_of_metastable_charges_between": [{"transition": "(+1/0)", "above_valence_band_eV": {"HSE06": 0.83}, "below_conduction_band_in_HSE06_eV": 0.26}]}}, "states": [{"method": "HSE06, with r²SCAN's change to the finer mesh in its energy", "charge": 0, "stable_for_fermi_levels_eV": [0.0, 0.89], "net_spin_μB": 0, "structure": "One F lies between the sites, with 1 B at 1.48 Å and 1 Ge at 1.95 Å. One B lies 0.39 Å from a 4-fold site of Si, with 1 F at 1.48 Å and 3 Ge at 2.13 Å. Those two atoms are 1.48 Å apart.", "energy_eV": {"HSE06": -326.217}, "of_which_Kumagai_Oba_correction_eV": 0, "nearest_atoms": ["F -0.45 -0.37 -0.46", "B 0.45 0.37 0.46", "Ge -1.51 -1.64 -1.50", "Ge 1.61 1.49 -0.93", "Ge -0.94 1.48 1.61", "Ge 1.56 -1.07 1.57", "Si -2.65 0.11 -2.64", "Si 0.26 -2.75 -2.62", "Si -2.63 -2.75 0.27"]}, {"method": "HSE06, with r²SCAN's change to the finer mesh in its energy", "charge": -1, "stable_for_fermi_levels_eV": null, "net_spin_μB": 1, "structure": "One F lies between the sites, with 1 B at 1.41 Å and 4 Ge at 2.25 to 2.87 Å. One B lies 0.31 Å from a 4-fold site of Si, with 1 F at 1.41 Å and 3 Ge at 2.14 Å. Those two atoms are 1.41 Å apart. Its largest moments, in μB, are 0.35 on Ge.", "energy_eV": {"HSE06": -325.075}, "of_which_Kumagai_Oba_correction_eV": 0.094}, {"method": "HSE06, with r²SCAN's change to the finer mesh in its energy", "charge": -2, "stable_for_fermi_levels_eV": [0.89, 1.1], "net_spin_μB": 0, "structure": "One F lies between the sites, with 1 Si at 1.82 Å. One B lies on a 4-fold site of Si, with 4 Ge at 2.12 to 2.16 Å and 1 F at 2.68 Å. Those two atoms are 2.68 Å apart.", "energy_eV": {"HSE06": -324.444}, "of_which_Kumagai_Oba_correction_eV": 0.368, "nearest_atoms": ["F 0.81 0.69 0.81", "B -0.81 -0.69 -0.81", "Si 1.79 -0.48 1.79", "Ge -2.04 -1.91 -2.04", "Ge -2.02 0.57 0.46", "Ge 0.46 0.57 -2.02", "Ge 0.43 -1.96 0.43", "Si 1.97 2.06 -0.79", "Si -0.79 2.06 1.97", "Ge 3.48 0.74 0.58", "Ge 0.58 0.74 3.48", "Ge 0.61 3.50 0.61"], "next_state_found": {"method": "HSE06, with r²SCAN's change to the finer mesh in its energy", "higher_by_eV": {"HSE06": 0.16}, "net_spin_μB": 0, "structure": "One B lies on a 4-fold site of Si, with 4 Ge at 2.12 to 2.14 Å. One F lies between the sites, with 4 Ge at 2.38 to 2.63 Å and 6 Si at 2.72 to 2.82 Å. Those two atoms are 4.76 Å apart."}}], "search": {"charges_tried": [-4, -3, -2, -1, 0, 1, 2], "r2SCAN_relaxations_in_the_small_cell": 372, "r2SCAN_relaxations_in_the_main_cell": 25, "HSE06_relaxations": 5}, "host_crystal": {"lattice": "relaxed in r²SCAN", "primitive_cell_Å": ["2.7725 -2.7725 0.0000", "-2.7725 0.0000 -2.7724", "2.7725 2.7725 0.0000"], "atoms_Å": ["Ge 2.7725 2.7725 0.0000", "Si 1.3863 -1.3863 -1.3862"], "static_permittivity_in_r2SCAN_xx_yy_zz": [13.0, 13.0, 13.0], "supercells": {"small": {"atoms": 64, "nearest_image_Å": 11.1}, "main": {"atoms": 216, "nearest_image_Å": 16.6, "matrix": [[3, 6, 3], [3, 0, 3], [3, 0, -3]], "k_point": [0.23, -0.23, -0.25]}, "large": {"atoms": 512, "nearest_image_Å": 22.2}}}, "notes_on_the_results": {"notes_with_values_in_HSE06_unless_they_name_another_method": ["B_Si–F_i(0) is metastable: in r²SCAN the same atoms are 0.43 eV lower as another defect, which isn't counted and wasn't itself searched. There: One F lies between the sites, with 1 B at 1.65 Å and 1 Si at 1.70 Å. One B lies 0.50 Å from a 4-fold site of Ge, with 1 F at 1.65 Å, 2 Si at 2.06 Å and 1 Ge at 2.12 Å. One Ge lies on a 4-fold site of Si, with 1 B at 2.12 Å, 3 Ge at 2.43 to 2.48 Å and 1 F at 2.92 Å.", "In r²SCAN, at some Fermi levels, the atoms of B_Si–F_i are lower as another defect of charge 0, which isn't counted. There: One F lies between the sites, with 1 B at 1.65 Å and 1 Si at 1.70 Å. One B lies 0.50 Å from a 4-fold site of Ge, with 1 F at 1.65 Å, 2 Si at 2.06 Å and 1 Ge at 2.12 Å. One Ge lies on a 4-fold site of Si, with 1 B at 2.12 Å, 3 Ge at 2.43 to 2.48 Å and 1 F at 2.92 Å.", "B_Si(-1) is metastable: in r²SCAN the same atoms are 0.30 eV lower as another defect, which isn't counted and wasn't itself searched. There: One Ge lies 0.31 Å from a 4-fold site of Si, with 1 B at 2.16 Å and 3 Ge at 2.48 Å. One B lies on a 4-fold site of Ge, with 3 Si at 2.08 Å and 1 Ge at 2.16 Å. Those two atoms are 2.16 Å apart.", "F_i(+1) is metastable: in r²SCAN the same atoms are 0.20 eV lower as another defect, which isn't counted and wasn't itself searched. There: One Si lies 0.56 Å from a 4-fold site of Ge, with 1 F at 1.76 Å, 2 Si at 2.33 Å and 1 Ge at 2.37 Å. One F lies between the sites, with 2 Si at 1.75 to 1.76 Å. One Ge lies on a 4-fold site of Si, with 1 Si at 2.37 Å and 3 Ge at 2.43 to 2.45 Å.", "In r²SCAN, at some Fermi levels, the atoms of F_i are lower as another defect of charge +1, which isn't counted. There: One Si lies 0.56 Å from a 4-fold site of Ge, with 1 F at 1.76 Å, 2 Si at 2.33 Å and 1 Ge at 2.37 Å. One F lies between the sites, with 2 Si at 1.75 to 1.76 Å. One Ge lies on a 4-fold site of Si, with 1 Si at 2.37 Å and 3 Ge at 2.43 to 2.45 Å."]}, "run_times": ["search of many r²SCAN relaxations, four at a time, in the small cell, 11 runs (64 to 65 atoms): 430 to 1,819 s each on 16 vCPUs (AMD EPYC).", "r²SCAN relaxation, in the main cell, 26 runs: 5 to 11 s each on one H100.", "HSE06 band edges, in the primitive cell (2 atoms): 12 s on 32 vCPUs (AMD EPYC).", "r²SCAN band edges, in the primitive cell, 2 runs (2 atoms): 7 to 19 s each on 32 vCPUs (AMD EPYC).", "HSE06 relaxation, in the main cell, 6 runs: 10 to 27 s each on one H100.", "r²SCAN single point, in the main cell on 2×2×2 k-points, 10 runs: 7 to 13 s each on one H100.", "r²SCAN single point, in the main cell, 4 runs: 4 to 6 s each on one H100.", "r²SCAN relaxation, in the large cell, 3 runs: 13 to 17 s each on one H100."]}